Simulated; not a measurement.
{"formula": "HfNbIr6", "space_group": "P4/mmm", "property": "Bader charges", "method": {"name": "r²SCAN, with Bader's analysis of the density", "program": "our DFT code", "known_error": "In our tests on over 100 crystals, our DFT code's and VASP's mean charges of an element differed by 0.01 e in the median, and by about 0.3 e at most, in perchlorates, where our DFT code's match a calculation with all the electrons."}, "notes": ["A Bader charge is not an oxidation state: in a salt it's usually smaller, and in an alloy it also counts how the atoms share the space.", "Our own script averages the atoms' charges, and gives any maximum of the density on a bond between two like atoms of a non-metal or metalloid to those atoms.", "Electrons between the atoms, as in an electride, count as an atom's unless the density has a maximum there.", "The values leave out spin–orbit coupling."], "values": {"mean_charges_e": {"Hf": 1.9, "Nb": 1.68, "Ir": -0.6}, "mean_basin_volumes_Å3": {"Hf": 10.8, "Nb": 11.0, "Ir": 16.4}}, "structure": {"cell": {"a": 5.547, "c": 3.915}, "sites": [["Hf", "1a", 0, 0, 0], ["Nb", "1c", 0.5, 0.5, 0], ["Ir", "2f", 0, 0.5, 0], ["Ir", "4k", 0.2544, 0.2544, 0.5]], "relaxed_in": "r²SCAN", "starting_structure": "a calculated one from the Alexandria database"}, "ground_state": {"method": "r²SCAN", "program": "our DFT code", "energy_above_hull_meV_per_atom": 0, "magnetic_order": "none"}, "run_times": {"this_property": ["Our DFT code, r²SCAN single point with Bader charges (8 atoms, 784 k-points): 27 s on 4 vCPUs (AMD EPYC)."]}}